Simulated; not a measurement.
{"formula": "Co", "space_group": "P6_3/mmc", "property": "lattice thermal conductivity", "of": {"temperature_K": 300}, "method": {"name": "the phonons' Boltzmann equation with three-phonon, four-phonon and isotope scattering but none by electrons or spins, and wave-like tunnelling between branches, on forces from r²SCAN", "program": "The DFT code, phono3py 4.13 and FourPhonon 1.3, with our own scripts for the force constants", "known_error": "In our test on six metals, against the lattice's part in published calculations that have the electrons' scattering, three came within 15% and three were about 2 to 4 times too high, and four carbides and nitrides that we checked for their high values were 4 to 9 times too high."}, "notes": ["The conductivity is a mean over directions, for the perfect lattice as it is at 0 K, whether or not that survives to this temperature.", "The force constants were fitted to the forces in 76 randomly displaced supercells.", "The forces are those of its ferromagnetic order at 0 K. Heat that the spins carry is left out, and so is their scattering of phonons.", "In r²SCAN the crystal has no gap, or one of under 0.1 eV. Heat that electrons carry, which is most of a good metal's, is left out, and so is their scattering of phonons. In our test, InAs, InSb and black phosphorus, whose calculated gaps are under 0.1 eV, came within 13% of their measured conductivities. Cu, TiC and θ-TaN came within 15% of the lattice's part in published calculations that have that scattering, but W was 4 times as high. Al was about 2 to 3.5 times as high as published even without it.", "The strongest bonds set the cubic forces' share, which says little of a loosely held atom.", "The carriers' medians are weighted by the heat that each mode carries, and that of the free path needn't be the product of the other two. These medians follow whichever modes still carry the heat, so more scattering can raise them.", "Branches are counted from the lowest at each wavevector.", "The phonons' mesh has 9,375 wavevectors, and a listed mode's share of the heat is that of all its equivalent wavevectors together. The modes nearest Γ also stand for the longer waves that the mesh misses, so their shares, and those of the lowest frequencies, depend on the mesh. The four-phonon rates are sampled at random, so the lifetime and share of a mode that is scattered mostly that way can be far off.", "The grains' walls are taken to scatter every phonon.", "The heat capacity and the diffusivity too are the vibrations' alone.", "The supercells' electrons are smeared by 0.2 eV, which weakens any anomaly that comes from the Fermi surface.", "Wavevectors q are in the reciprocal axes of the conventional cell.", "The remaining notes are on the crystal's structure and ground state.", "A real form can lie above another if it is made at high pressure or temperature. DFT can also misrank two forms, as r²SCAN puts rutile above anatase, and hcp Co above bcc.", "r²SCAN can give a metal moments that are too large, or that the real one lacks, and can choose the wrong order."], "structure": {"cell": {"a": 2.471, "c": 4.018}, "sites": [["Co", "2c", "1/3", "2/3", 0.25]], "relaxed_in": "r²SCAN", "starting_structure": "a measured one from the Crystallography Open Database"}, "values": {"conductivity_W_per_m_K": 23, "conductivity_by_axis_W_per_m_K": {"a": 25, "b": 25, "c": 21}, "isotopically_pure_conductivity_W_per_m_K": 23, "conductivity_in_100_nm_grains_W_per_m_K": 19, "lattice_thermal_diffusivity_mm2_per_s": 6.5, "isochoric_heat_capacity_MJ_per_m3_K": 3.61, "heat_carriers": {"median_free_path_nm": 13, "median_speed_km_per_s": 2.6, "median_lifetime_ps": 4.6, "percent_of_heat_capacity_that_carries_half_the_heat": 14}, "frequency_below_which_heat_is_carried_cm-1": {"50%": 161, "90%": 218}, "percent_of_heat_by_frequency_cm-1": {"0 to 25": 2, "25 to 50": 8, "50 to 75": 5, "75 to 100": 6, "100 to 125": 7, "125 to 150": 13, "150 to 175": 19, "175 to 200": 19, "200 to 225": 12, "225 to 250": 5, "over 250": 3}, "percent_of_heat_by_branch": {"1": 19, "2": 23, "3": 24, "4": 18, "5": 13, "6": 3}, "modes_that_carry_the_most_heat": [{"branch": 3, "at": "q = (1/25, 0, 0)", "equivalent_wavevectors": 6, "frequency_cm-1": 38, "speed_km_per_s": 6.1, "lifetime_ps": 74, "percent_of_heat": 2.7}, {"branch": 3, "at": "q = (1/25, 0, 1/15)", "equivalent_wavevectors": 12, "frequency_cm-1": 50, "speed_km_per_s": 5.9, "lifetime_ps": 23, "percent_of_heat": 1.3}, {"branch": 2, "at": "q = (1/25, 0, 1/15)", "equivalent_wavevectors": 12, "frequency_cm-1": 30, "speed_km_per_s": 3.5, "lifetime_ps": 44, "percent_of_heat": 0.9}, {"branch": 1, "at": "q = (1/25, 0, 1/15)", "equivalent_wavevectors": 12, "frequency_cm-1": 24, "speed_km_per_s": 3.0, "lifetime_ps": 50, "percent_of_heat": 0.7}, {"branch": 3, "at": "q = (0, 0, 1/15)", "equivalent_wavevectors": 2, "frequency_cm-1": 36, "speed_km_per_s": 6.4, "lifetime_ps": 48, "percent_of_heat": 0.6}, {"branch": 3, "at": "q = (1/25, 1/25, 1/15)", "equivalent_wavevectors": 12, "frequency_cm-1": 72, "speed_km_per_s": 5.7, "lifetime_ps": 12, "percent_of_heat": 0.6}, {"branch": 1, "at": "q = (1/25, 0, 0)", "equivalent_wavevectors": 6, "frequency_cm-1": 17, "speed_km_per_s": 2.8, "lifetime_ps": 75, "percent_of_heat": 0.6}, {"branch": 2, "at": "q = (1/25, 0, 0)", "equivalent_wavevectors": 6, "frequency_cm-1": 19, "speed_km_per_s": 3.1, "lifetime_ps": 51, "percent_of_heat": 0.5}], "heat_capacity_weighted_anharmonic_linewidth_percent_of_frequency": 1.2, "cubic_forces_at_classical_thermal_displacements_percent_of_harmonic": 17, "four_phonon_percent_of_heat_carrying_phonons_scattering": 29, "tunnelling_percent_of_conductivity": 0}, "measured": ["Measured: thermal conductivity 100 W/(m K) (hcp).", "Measured: thermal conductivity 99.2 W/(m K) (near room temperature).", "Measured: thermal conductivity 100 W/(m K) (300 K).", "Measured: thermal conductivity 95 W/(m K).", "Measured: thermal conductivity 96 W/(m K) (solid).", "Measured: thermal conductivity 105 W/(m K) (273 K).", "Measured: thermal conductivity 100 W/(m K) (hexagonal, 298 K)."], "ground_state": {"method": "r²SCAN", "program": "dft", "energy_above_hull_meV_per_atom": 34, "magnetic_order": "ferromagnetic"}, "notes_on_the_results": {"notes": ["The conductivity would be 73% higher without four-phonon scattering, and 15% lower in the relaxation-time approximation. The rise without four-phonon scattering is more than those collisions' share suggests, partly since it rests on modes with little other scattering, which are sampled coarsely.", "Our own correction for the longest sound waves, which phono3py's mesh samples poorly, gives 3% of the conductivity.", "The fitted force constants give no imaginary phonon.", "Its harmonic spectrum, by frozen waves, has a mode of 279i cm⁻¹ at Γ, so the crystal may distort at 0 K, and all of this is for the undistorted structure. r²SCAN can invent an imaginary mode in a magnetic metal: in our test it gave a stable ferromagnet (hcp Co) a large one, in two programs. In those waves only one wavevector has an imaginary mode, as in that test, so it may well be invented.", "The remaining notes are on the crystal's structure and ground state.", "The crystal lies 34 meV per atom above another structure of this formula, one from the Materials Project in space group Im-3m."]}, "run_times": {"this_property": ["Drawing of randomly displaced supercells: 1 s on 4 vCPUs (AMD EPYC).", "r²SCAN single point, 80 runs (spin-polarised): from 75 s (18 atoms, 96 k-points) to 27 min (30 atoms, 150 k-points) on 16 vCPUs, summing to 5.1 h.", "phono3py and FourPhonon, phonon Boltzmann transport with three-phonon scattering and randomly sampled four-phonon processes, after a fit of force constants to given forces (2 atoms, 9,375 three-phonon q-points): 4.4 min on 16 vCPUs (AMD EPYC).", "Together these used 82 vCPU-hours."]}}